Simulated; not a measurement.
{"formula": "PrPdSi", "space_group": "P2_1/c", "property": "orbital make-up of the electronic states", "method": {"name": "r²SCAN, with Löwdin's projections of the states", "program": "our DFT code", "known_error": "In our tests on 61 crystals, our DFT code and VASP agreed within 0.05 eV on a centre and 1 point on a share nine times in ten, but another choice of orbitals often changes a share by 10 to 60% of itself, and typically moves a centre by 0.1 eV, or by 0.3 for an early metal's d and 0.7 for a metal's p."}, "notes": ["Our DFT code projects the states on free atoms' orbitals, made orthogonal by Löwdin's method, and our own script averages over energy, so counts and shares are approximate.", "A shell's centre is the mean energy of the middle 80% of its filled states, over all its element's atoms, and its marks are the means around their 10% and 90% points. Its count includes its share of the bonds, so a formally empty shell has one too.", "Energies are from the Fermi level, and states are counted down to −12 eV, or −17 for Pr 5d and Si 3p. A shell may have gaps between its marks, so its centre is a mean and needn't be a level. Weight in a distant band can pull a mark far out, and the centre too.", "Densities of states are of both spins, and are converged to about 5%, except beside narrow peaks and in dips. Those at the Fermi level are averaged over about 0.1 eV, so beside a steep edge they take in its tail.", "The rest of the states lies in shells that aren't named, such as most elements' outer s, or in no orbital, as between the atoms. Most metals' empty p shells aren't projected on, so their neighbours' counts and shares take in part of that weight.", "The d shell of Pr is wide enough to take in part of the neighbours' states, so its weight in the filled states and at the Fermi level can be too high.", "The remaining notes are on the crystal's structure and ground state.", "Pr is calculated as trivalent, with its 4f electrons held in the core, so their moment and levels are left out. Its PAW file is pslibrary's, regenerated with an added f projector that was set by agreement with VASP."], "values": {"filled_shells": {"Pr 5d": {"electrons_per_atom": 2.1, "centre_eV": -2.42, "lower_mark_eV": -6.3, "upper_mark_eV": -0.4}, "Pd 4d": {"electrons_per_atom": 9.2, "centre_eV": -3.62, "lower_mark_eV": -4.7, "upper_mark_eV": -2.3}, "Si 3p": {"electrons_per_atom": 3.0, "centre_eV": -2.7, "lower_mark_eV": -5.0, "upper_mark_eV": -0.6}}, "states_at_the_fermi_level_per_eV_per_atom": 0.39, "mean_states_per_eV_per_atom_in_ranges_from_the_fermi_level": {"−1.5 to 0 eV": 0.55, "−0.3 to 0 eV": 0.47, "0 to 0.3 eV": 0.39, "0 to 1.5 eV": 0.53}, "shares_at_the_fermi_level_percent": {"Pr 5d": 42, "Si 3p": 31, "Pd 4d": 17, "the rest": 9}, "states_at_the_fermi_level_per_eV_per_atom_of_its_element": {"Pr 5d": 0.49, "Pd 4d": 0.2, "Si 3p": 0.36}}, "structure": {"cell": {"a": 10.889, "b": 5.893, "c": 7.888, "beta": 92.02}, "sites": [["Pr", "4e", 0.1297, 0.1325, 0.3268], ["Pr", "4e", 0.358, 0.6353, 0.4668], ["Pd", "4e", 0.1691, 0.6092, 0.1791], ["Pd", "4e", 0.4475, 0.1006, 0.3383], ["Si", "4e", 0.0776, 0.632, 0.4659], ["Si", "4e", 0.3577, 0.1413, 0.6264]], "relaxed_in": "r²SCAN", "starting_structure": "a calculated one from the Materials Project"}, "ground_state": {"method": "r²SCAN", "program": "our DFT code", "energy_above_hull_meV_per_atom": 0, "magnetic_order_without_4f_moments": "none"}, "notes_on_the_results": {"notes": ["Within 1.5 eV of the Fermi level the density of states, per eV and atom and averaged over about 0.1 eV, is highest (0.74) at +0.55 eV. Within 1.5 eV of the Fermi level it is lowest (0.36) at +0.10 eV."]}, "run_times": {"this_property": ["Our DFT code, r²SCAN single point with density of states (24 atoms, 120 k-points, 594-point k-mesh for the density of states): 2.8 min on 16 vCPUs (AMD EPYC)."]}}